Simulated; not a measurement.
{"reaction": "GeMe2F2 → GeMeF2 + Me", "what": "Loss of Me from difluorodimethylgermane as a radical, in the gas", "ligands": {"Me": "methyl"}, "about": "Each species is calculated as one uncharged molecule in vacuum, in its lowest form found, whatever its form in a real solid, liquid or vapour. Molecules are chosen to fill series, and some have never been made.", "series": ["Loss of Me from MMe2F2 as a radical, in the gas", "Loss of X from GeF2X2 as a radical, in the gas", "Loss of Me from GeMe2Z2 as a radical, in the gas", "Loss of Me from GeMeₙF₄₋ₙ as a radical, in the gas"], "method": {"program": "The DFT code, in Gaussian basis sets, with all electrons and scalar relativity (X2C).", "structures": "Shapes, conformers and spins were searched with the learned potential OrbMol-v2. The lowest few of each spin were then relaxed in PBE0-D3(BJ), which also gave the harmonic vibrations. That used x2c-TZVPPall on C and H, and the energies' basis on other atoms.", "energies": "Single points on those structures, each with a search for lower electronic states, in x2c-TZVPPall (quadruple zeta from K on) with added diffuse functions, and with no counterpoise correction. Open shells are unrestricted, and so is a singlet where that lowers it. Each species has the spin that is lowest in ωB97M-V, which is the main method. ωB97M(2) is a double hybrid.", "CCSD(T)": "On restricted Hartree–Fock orbitals, in x2c-TZVPPall, plus MP2's change on going to x2c-QZVPPall with added diffuse functions. Hf to Hg instead have cc-pwCVTZ-PP and cc-pwCVQZ-PP, with core potentials. The valence is correlated, with any shells just under it, and the rest is frozen. It isn't extrapolated to a complete basis.", "thermal_terms": "An ideal gas at 1 bar, of rigid rotors with PBE0-D3(BJ)'s unscaled harmonic vibrations. The entropy of modes under about 100 cm⁻¹ is damped by Grimme's formula. Only one conformer counts, so entropies and free energies of floppy molecules are rough. All the methods share these terms, and the spin–orbit shift.", "charges_and_bond_orders": "Intrinsic charges and spin populations come from the DFT code's own form of intrinsic atomic orbitals, and bond orders are Wiberg–Mayer indices in similar orbitals.", "spin_orbit_coupling": "Only degenerate radicals' first-order lowering is counted, from their PBE0 orbitals, or for a free atom from the DFT code's built-in PBE atom."}, "check_against_measurements": "On 36 measured main-group bond enthalpies (nearly all to H, halogens or alkyls, and none of them to Ga or In), ωB97M-V is off by a mean of 10 kJ/mol (3.1%), and passes the marks that were set beforehand. Its changes between like molecules are 18% off, and 40 of the 40 clear ones have the right sign. The other methods' mean errors are PBE0-D3(BJ) 4.7% on 39, r²SCAN-D4 5.4% on 39, ωB97M(2) 3.3%, CCSD(T) 3.3% on 38. Cases that the two ωB97M functionals were probably fitted to don't count for those.", "check_of_the_search": "Of 139 random reactions that were searched again, with 2.5 times the effort and other random starts, 0 of 263 species and 2 of 32 saddles came out over 4 kJ/mol lower. The largest fall in a barrier was 41 kJ/mol (13%). The reaction enthalpies moved by a mean of 0.1 kJ/mol (0.04%). That leaves out 1 whose repeat hadn't ended.", "products_less_reactants": {"enthalpy_at_298_K_kJ_per_mol": {"ωB97M-V": 342.2, "PBE0-D3(BJ)": 335.2, "r²SCAN-D4": 317.1, "ωB97M(2)": 350.6, "CCSD(T)": 351.3}, "agreement": "The 5 values agree on its sign. They span 34 kJ/mol, or 10% of ωB97M-V's.", "its_parts_kJ_per_mol": {"ωB97M-V electronic energy": 358.1, "spin–orbit shift": 0.0, "PBE0-D3(BJ) zero-point energy": -21.0, "heating to 298 K": 5.1}, "PBE0-D3(BJ)_entropy_at_298_K_J_per_mol_K": 167, "ωB97M-V_Gibbs_energy_at_1_bar_kJ_per_mol": {"298 K": 292, "500 K": 258, "700 K": 224}, "D3(BJ)_dispersion's_part_of_PBE0's_value_kJ_per_mol": 5.7}, "the_broken_bond_in_PBE0-D3(BJ)": {"ligand": "Me", "distances_Å": {"Ge–C": 1.919}, "bond_order": 0.9, "relaxed_force_constant_N_per_m": 283, "ligand's_intrinsic_charge_e": -0.22, "ligand's_Bader_charge_e": -0.32, "electronic_energy_to_part_the_unrelaxed_fragments_kJ_per_mol": 382, "their_relaxation_afterwards_kJ_per_mol": {"the rest": -2, "the ligand": -30}}, "ceilings_on_the_rate": {"method": "A rough ceiling, as no path was searched: the equilibrium constant, times the rate at which the two products would rejoin if every collision of hard spheres 5 Å across did so, and at most kT/h. A barrier to rejoining, a change of spin or the need to line up makes the real rate lower, perhaps by powers of ten. It's the forward rate alone, in the high-pressure limit, so a small molecule at a reactor's pressure can be far slower, and a surface far faster. The rates aren't checked against measurements, and an error of 10 kJ/mol changes one 8-fold at 300 °C. The methods share their entropies, whose error can be tenfold too, and isn't in the spread.", "200 °C": {"log10_of_the_rate_per_s": {"ωB97M-V": -19.0, "PBE0-D3(BJ)": -18.2, "r²SCAN-D4": -16.2, "ωB97M(2)": -19.9, "CCSD(T)": -20.0}, "spread_across_methods_in_powers_of_ten": 3.8, "in_ωB97M-V": {"set_by": "the products' parting", "ΔH_kJ_per_mol": 343, "log10_of_the_prefactor_of_exp(−ΔH/RT)_per_s": 18.8}}, "300 °C": {"log10_of_the_rate_per_s": {"ωB97M-V": -12.4, "PBE0-D3(BJ)": -11.8, "r²SCAN-D4": -10.1, "ωB97M(2)": -13.2, "CCSD(T)": -13.2}, "spread_across_methods_in_powers_of_ten": 3.1, "in_ωB97M-V": {"set_by": "the products' parting", "ΔH_kJ_per_mol": 342, "log10_of_the_prefactor_of_exp(−ΔH/RT)_per_s": 18.8}}, "400 °C": {"log10_of_the_rate_per_s": {"ωB97M-V": -7.8, "PBE0-D3(BJ)": -7.3, "r²SCAN-D4": -5.8, "ωB97M(2)": -8.4, "CCSD(T)": -8.5}, "spread_across_methods_in_powers_of_ten": 2.7, "in_ωB97M-V": {"set_by": "the products' parting", "ΔH_kJ_per_mol": 342, "log10_of_the_prefactor_of_exp(−ΔH/RT)_per_s": 18.7}}}, "species": [{"species": "GeMe2F2", "name": "difluorodimethylgermane", "formula": "C2H6F2Ge", "spin": "singlet", "starts_relaxed": {"by the learned potential": 16, "by DFT, until clearly higher": 1}, "in_PBE0-D3(BJ)": {"bonds_to_the_centre": [{"ligand": "Me", "count": 2, "distances_Å": {"Ge–C": 1.919}, "bond_order": 0.9, "relaxed_force_constant_N_per_m": 283, "ligand's_intrinsic_charge_e": -0.22}, {"ligand": "F", "count": 2, "distances_Å": {"Ge–F": 1.733}, "bond_order": 0.66, "relaxed_force_constant_N_per_m": 424, "ligand's_intrinsic_charge_e": -0.56}], "angles_degrees": {"C–Ge–C": [122], "C–Ge–F": [108], "F–Ge–F": [103]}, "centre's_charge_e": {"intrinsic": 1.56, "Bader": 2.11}, "dipole_moment_D": 3.56, "highest_filled_level_eV": -9.0, "orbital_gap_eV": 8.52, "zero_point_energy_kJ_per_mol": 204.9, "entropy_at_298_K_J_per_mol_K": 358, "strongest_harmonic_infrared_bands_[cm⁻¹,km/mol]": [[242, 52], [694, 187], [771, 44], [837, 46], [852, 38]], "atoms_Å": "Ge 0.000 0.000 0.000; C 0.988 -0.120 -1.641; H 0.339 -0.470 -2.442; H 1.394 0.856 -1.905; H 1.806 -0.825 -1.506; C -1.529 1.146 0.179; H -1.242 2.182 0.002; H -1.922 1.049 1.190; H -2.299 0.856 -0.536; F 1.120 0.424 1.253; F -0.496 -1.604 0.431"}}, {"species": "GeMeF2", "name": "difluoro(methyl)germanium", "formula": "CH3F2Ge", "spin": "doublet", "⟨S²⟩_in_ωB97M-V": 0.753, "starts_relaxed": {"by the learned potential": 24, "by DFT, until clearly higher": 3}, "in_PBE0-D3(BJ)": {"bonds_to_the_centre": [{"ligand": "Me", "count": 1, "distances_Å": {"Ge–C": 1.963}, "bond_order": 0.93, "relaxed_force_constant_N_per_m": 205, "ligand's_intrinsic_charge_e": -0.16}, {"ligand": "F", "count": 2, "distances_Å": {"Ge–F": 1.738}, "bond_order": 0.71, "relaxed_force_constant_N_per_m": 408, "ligand's_intrinsic_charge_e": -0.54}], "angles_degrees": {"C–Ge–F": [107], "F–Ge–F": [103]}, "centre's_charge_e": {"intrinsic": 1.25, "Bader": 1.67}, "centre's_intrinsic_spin_population": 0.68, "dipole_moment_D": 3.32, "highest_filled_level_eV": -7.11, "orbital_gap_eV": 3.47, "zero_point_energy_kJ_per_mol": 105.7, "entropy_at_298_K_J_per_mol_K": 330, "strongest_harmonic_infrared_bands_[cm⁻¹,km/mol]": [[206, 14], [232, 13], [679, 204], [774, 24], [795, 18]], "atoms_Å": "Ge 0.000 0.000 0.000; C 0.350 0.378 -1.894; H -0.584 0.642 -2.385; H 1.045 1.218 -1.901; H 0.797 -0.500 -2.357; F -0.549 1.485 0.716; F 1.545 -0.246 0.757"}}, {"species": "Me", "name": "methyl radical", "formula": "CH3", "smiles": "[CH3]", "spin": "doublet", "⟨S²⟩_in_ωB97M-V": 0.753}], "run_times": ["search over shapes, conformers and spins, with the learned potential OrbMol-v2, 3 runs (4 to 11 atoms): 14 to 36 s each on 4 vCPUs (AMD EPYC).", "PBE0-D3(BJ) relaxations and vibrations, in the DFT code, 3 runs (4 to 11 atoms): 14 to 242 s each on 4 vCPUs (AMD EPYC, Intel Xeon).", "single points in four functionals, with PBE0's charges and bond orders, in the DFT code, 3 runs (4 to 11 atoms): 15 to 110 s each on 4 vCPUs (AMD EPYC).", "CCSD(T) in a triple-zeta basis, and MP2 in a quadruple-zeta one, in the DFT code (11 atoms): 38 s on 16 vCPUs (AMD EPYC).", "CCSD(T) in a triple-zeta basis, and MP2 in a quadruple-zeta one, in the DFT code (7 atoms): 73 s on 8 vCPUs (AMD EPYC).", "CCSD(T) in a triple-zeta basis, and MP2 in a quadruple-zeta one, in the DFT code (4 atoms): 4 s on 4 vCPUs (AMD EPYC).", "PBE0-D3(BJ) single points of the two unrelaxed fragments, in the DFT code (7 atoms): 8 s on 4 vCPUs (AMD EPYC)."]}